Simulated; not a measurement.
{"formula": "Sc(SeO3)(OH)", "space_group": "P-1", "property": "electric field gradients and quadrupole couplings", "method": {"name": "r²SCAN", "program": "dft", "known_error": "In our tests on 74 crystals, 83 quadrupole couplings of various elements lay typically 10% from the measured ones, and within 25% four times in five, though small ones can be far off."}, "notes": ["The gradients are for atoms at rest. Vzz is the tensor's principal value of largest size. A coupling is the size of eQVzz/h, for the isotope's tabulated quadrupole moment Q (Stone, IAEA, INDC(NDS)-0833, 2021). A site's number counts its element's sites in the structure's order.", "Our tests had no ²H. Where water or a CH₃, NH₃ or NH₄ group turns, a measured coupling is an average, and can be far smaller.", "The remaining notes are on the crystal's structure and ground state.", "The gap in r²SCAN is typically 20 to 30% too narrow, by our tests."], "caution": "Some of these results are doubtful; see the notes after them.", "values": {"sites": {"Sc1": {"Vzz_1e21_V_per_m2": 1.84, "asymmetry": 0.59, "Vzz_axis": "at 54° to its shortest bond (to O)", "isotope": "45Sc", "quadrupole_coupling_size_MHz": 9.81, "highest_NQR_line_MHz": 2.02}, "Sc2": {"Vzz_1e21_V_per_m2": -1.66, "asymmetry": 0.82, "Vzz_axis": "at 49° to its shortest bond (to O)", "isotope": "45Sc", "quadrupole_coupling_size_MHz": 8.85, "highest_NQR_line_MHz": 1.76}, "H1": {"Vzz_1e21_V_per_m2": 4.01, "asymmetry": 0.06, "isotope": "2H", "quadrupole_coupling_size_MHz": 0.277, "highest_NQR_line_MHz": 0.212}, "H2": {"Vzz_1e21_V_per_m2": 3.9, "asymmetry": 0.06, "isotope": "2H", "quadrupole_coupling_size_MHz": 0.269, "highest_NQR_line_MHz": 0.206}, "Se1": {"Vzz_1e21_V_per_m2": -36.6, "asymmetry": 0.13}, "Se2": {"Vzz_1e21_V_per_m2": -36.3, "asymmetry": 0.18}, "O1": {"Vzz_1e21_V_per_m2": 11.1, "asymmetry": 0.31, "isotope": "17O", "quadrupole_coupling_size_MHz": 6.88, "highest_NQR_line_MHz": 2.03}, "O2": {"Vzz_1e21_V_per_m2": 13.6, "asymmetry": 0.02, "isotope": "17O", "quadrupole_coupling_size_MHz": 8.44, "highest_NQR_line_MHz": 2.53}, "O3": {"Vzz_1e21_V_per_m2": 14.2, "asymmetry": 0.24, "isotope": "17O", "quadrupole_coupling_size_MHz": 8.82, "highest_NQR_line_MHz": 2.62}, "O4": {"Vzz_1e21_V_per_m2": 13.0, "asymmetry": 0.26, "isotope": "17O", "quadrupole_coupling_size_MHz": 8.06, "highest_NQR_line_MHz": 2.38}, "O5": {"Vzz_1e21_V_per_m2": 13.4, "asymmetry": 0.28, "isotope": "17O", "quadrupole_coupling_size_MHz": 8.3, "highest_NQR_line_MHz": 2.45}, "O6": {"Vzz_1e21_V_per_m2": 10.6, "asymmetry": 0.34, "isotope": "17O", "quadrupole_coupling_size_MHz": 6.54, "highest_NQR_line_MHz": 1.92}, "O7": {"Vzz_1e21_V_per_m2": 14.1, "asymmetry": 0.06, "isotope": "17O", "quadrupole_coupling_size_MHz": 8.7, "highest_NQR_line_MHz": 2.61}, "O8": {"Vzz_1e21_V_per_m2": 14.1, "asymmetry": 0.12, "isotope": "17O", "quadrupole_coupling_size_MHz": 8.73, "highest_NQR_line_MHz": 2.61}}}, "structure": {"cell": {"a": 5.682, "b": 7.932, "c": 8.065, "alpha": 88.14, "beta": 79.24, "gamma": 82.07}, "sites": [["Sc", "2i", 0.0961, 0.0185, 0.1878], ["Sc", "2i", 0.3124, 0.6858, 0.4821], ["H", "2i", 0.1499, 0.2277, 0.4013], ["H", "2i", 0.4889, 0.0905, 0.7145], ["Se", "2i", 0.0967, 0.3687, 0.7667], ["Se", "2i", 0.44, 0.7312, 0.876], ["O", "2i", 0.0006, 0.2024, 0.3715], ["O", "2i", 0.1451, 0.5596, 0.3203], ["O", "2i", 0.1433, 0.1595, 0.7164], ["O", "2i", 0.175, 0.8662, 0.9562], ["O", "2i", 0.3306, 0.4426, 0.6234], ["O", "2i", 0.3499, 0.8758, 0.3046], ["O", "2i", 0.348, 0.1716, 0.0624], ["O", "2i", 0.4717, 0.7825, 0.6688]], "relaxed_in": "r²SCAN", "starting_structure": "a guess, made by putting other elements into another crystal's structure, and relaxing or resizing it with learned potentials"}, "ground_state": {"method": "r²SCAN", "program": "dft", "energy_above_hull_meV_per_atom": 0, "magnetic_order": "none"}, "notes_on_the_results": {"notes": ["Where the asymmetry is near 1, Vzz's sign and axis say little."]}, "run_times": {"this_property": ["r²SCAN single point with electric field gradients (28 atoms, 112 k-points): 21 s on 16 vCPUs (Intel Xeon)."]}}